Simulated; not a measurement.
{"material": "Sb(0001) on B-ended TiB₂(0001) (aluminium diboride structure)", "family": "metal films on borides", "design": {"metal": "Sb(0001)", "substrate": "TiB2(0001):B"}, "interface": "Sb(0001) on B-ended TiB₂(0001) (aluminium diboride structure)", "metal_structure": "α-arsenic", "model": "A clean film on a clean face, at 0 K. It is strained to a common cell with at least six of its atoms to a layer, and never to a smaller one or a multiple of that, even where the two lattices match, so it usually meets the face at many different sites. The work of adhesion is the work to part them, or twice the metal's surface energy if that is less. The contact angle follows from it by the Young–Dupré equation.", "method": "r²SCAN+rVV10 with PAW at 450 eV, in the DFT code. The learned potential PET-MAD searched for the face's reconstruction and the film's placing, and DFT relaxed the lowest that it found, with the ceramic's lower half held and the film's outer layers rigid. There is no dipole correction. The metal's surface energy is for the film's own strain, by r²SCAN+rVV10, with its own PAW datasets and a smooth cutoff centred on 300 eV. The crystal was strained in the plane as the film is, and its planes' spacing was relaxed. A slab of eight such planes, with one cell in the plane and so no room to reconstruct, was relaxed, and counted from that crystal. With no strain that method gives 0.29 J/m², against 0.30 at 450 eV in the DFT code. Each material's crystal, the ceramic's surface energy and an insulator's band edges were calculated once beforehand, and aren't among this design's timed runs. The crystals and edges are from the DFT code, and a surface energy whose method isn't given above is from the DFT code.", "check_against_measurements": {"summary": "The work of adhesion was compared with published wetting, mostly read at second hand (Samsonov 1973, Passerone 2006 and 2007, and others). Nearly all is of liquid drops, whose works were divided by 0.78, the median ratio of the liquids' measured tensions to the calculated surface energies. On 18 pairs, changes were 1.21 J/m² off, against 1.36 for predicting none. All 18 were calculated to wet fully, though 13 were measured at over 90°, perhaps on oxidised faces. Each value is then twice the metal's surface energy, whatever the substrate. With one disputed pair, Cu on TiB₂, the method is no better than predicting no change. The height is unchecked. Those pairs are all on TiB₂, ZrB₂ and HfB₂, so the other borides are unchecked, as are films of Sb, Bi and compounds.", "properties": {"work of adhesion": {"bar": "missed, with an error in a change of 1.21 J/m² where at most 0.45 was allowed, and 55% of signs right where 80% were needed", "least_change_taken_as_resolved": "1.3 J/m²"}}}, "caution": "Some of these results are doubtful; see the notes after them.", "work_of_adhesion_J_per_m2": 0.43, "work_to_part_J_per_m2": 1.48, "work_to_part_before_sides_relax_J_per_m2": 1.65, "work_to_part_by_PET_MAD_J_per_m2": 0.51, "given_back_as_sides_relax_J_per_m2": {"film": 0.12, "ceramic": 0.05}, "contact_angle_degrees": 0, "metal_surface_energy_J_per_m2": 0.22, "ceramic_surface_energy_mean_of_both_faces_J_per_m2": 4.68, "first_layer_above_highest_ceramic_atom_angstrom": 2.19, "first_layer_to_nearest_ceramic_atom": {"Sb–Ti": {"least_angstrom": 3.55, "mean_angstrom": 3.91, "film_atoms": 7, "film_atoms_near_the_least": 2, "near_means_within_angstrom": 0.35}, "Sb–B": {"least_angstrom": 2.34, "mean_angstrom": 2.4, "film_atoms": 7, "film_atoms_near_the_least": 7, "near_means_within_angstrom": 0.35}}, "in_the_top_angstrom_of_a_cell_of_the_bare_face": "2 B", "area_angstrom2": 102.9, "film_principal_strains": [-0.0482, -0.0482], "angle_as_laid_between_film_shortest_in_plane_bond_and_face_shortest_repeat_degrees": 5.2, "k_mesh": [3, 3, 1], "crystals": ["Sb is indexed in R-3m, with a = 4.328 Å, c = 11.344 Å, as DFT relaxed it. It started from the Crystallography Open Database's entry 9009655, which PET-MAD relaxed first."], "structure_relaxed_by_PET_MAD": {"cell_angstrom": [[-10.579, 2.618, 0.0], [3.023, -10.47, 0.0], [0.0, 0.0, 30.622]], "elements": ["Ti", "Ti", "Ti", "Ti", "Ti", "Ti", "Ti", "Ti", "Ti", "Ti", "Ti", "Ti", "Ti", "B", "B", "B", "B", "B", "B", "B", "B", "B", "B", "B", "B", "B", "B", "B", "B", "B", "B", "B", "B", "B", "B", "B", "B", "B", "B", "Ti", "Ti", "Ti", "Ti", "Ti", "Ti", "Ti", "Ti", "Ti", "Ti", "Ti", "Ti", "Ti", "B", "B", "B", "B", "B", "B", "B", "B", "B", "B", "B", "B", "B", "B", "B", "B", "B", "B", "B", "B", "B", "B", "B", "B", "B", "B", "Ti", "Ti", "Ti", "Ti", "Ti", "Ti", "Ti", "Ti", "Ti", "Ti", "Ti", "Ti", "Ti", "B", "B", "B", "B", "B", "B", "B", "B", "B", "B", "B", "B", "B", "B", "B", "B", "B", "B", "B", "B", "B", "B", "B", "B", "B", "B", "Sb", "Sb", "Sb", "Sb", "Sb", "Sb", "Sb", "Sb", "Sb", "Sb", "Sb", "Sb", "Sb", "Sb", "Sb", "Sb", "Sb", "Sb", "Sb", "Sb", "Sb", "Sb", "Sb", "Sb", "Sb", "Sb", "Sb", "Sb", "Sb", "Sb", "Sb", "Sb", "Sb", "Sb", "Sb", "Sb", "Sb", "Sb", "Sb", "Sb", "Sb", "Sb"], "positions_angstrom": [[-4.534, -7.853, 5.5], [-6.045, -5.235, 5.5], [-7.556, -2.617, 5.5], [-9.067, 0.0, 5.5], [-1.511, -7.853, 5.5], [-3.022, -5.235, 5.5], [-4.534, -2.617, 5.5], [-6.045, 0.0, 5.5], [1.512, -7.853, 5.5], [0.0, -5.235, 5.5], [-1.511, -2.617, 5.5], [-3.022, 0.0, 5.5], [-7.556, -7.853, 5.5], [-4.534, -6.108, 7.03], [-6.045, -3.49, 7.03], [-7.556, -0.872, 7.03], [-9.068, 1.745, 7.03], [-1.511, -6.108, 7.03], [-3.022, -3.49, 7.03], [-4.534, -0.872, 7.03], [-3.022, -8.725, 7.03], [1.511, -6.108, 7.03], [0.0, -3.49, 7.03], [-1.511, -0.872, 7.03], [0.0, -8.725, 7.03], [-7.556, -6.108, 7.03], [-3.022, -6.98, 7.03], [-4.534, -4.363, 7.03], [-6.045, -1.745, 7.03], [-7.556, 0.873, 7.03], [0.0, -6.98, 7.03], [-1.511, -4.363, 7.03], [-3.022, -1.745, 7.03], [-4.534, 0.873, 7.03], [-7.556, -4.363, 7.03], [-9.068, -1.745, 7.03], [0.0, -1.745, 7.03], [1.511, -9.598, 7.03], [-6.045, -6.98, 7.03], [-4.534, -7.853, 8.648], [-6.045, -5.235, 8.648], [-7.556, -2.618, 8.648], [-9.068, 0.0, 8.648], [-1.511, -7.853, 8.648], [-3.022, -5.235, 8.648], [-4.534, -2.618, 8.648], [-6.045, 0.0, 8.648], [1.511, -7.853, 8.648], [0.0, -5.235, 8.648], [-1.511, -2.618, 8.648], [-3.022, 0.0, 8.648], [0.0, 0.0, 8.648], [-4.532, -6.104, 10.253], [-6.044, -3.488, 10.273], [-7.553, -0.874, 10.271], [-9.062, 1.744, 10.248], [-1.51, -6.108, 10.25], [-3.023, -3.49, 10.263], [-4.535, -0.874, 10.271], [-3.021, -8.727, 10.259], [1.513, -6.107, 10.26], [0.003, -3.493, 10.251], [-1.514, -0.875, 10.249], [-0.002, -8.726, 10.251], [-7.556, -6.103, 10.25], [-3.021, -6.978, 10.265], [-4.532, -4.36, 10.26], [-6.044, -1.745, 10.259], [-7.553, 0.872, 10.254], [-0.001, -6.98, 10.265], [-1.51, -4.364, 10.263], [-3.024, -1.746, 10.255], [-4.535, 0.873, 10.262], [-7.556, -4.359, 10.256], [-9.066, -1.746, 10.26], [0.002, -1.749, 10.244], [1.507, -9.595, 10.246], [-6.041, -6.975, 10.246], [-4.528, -7.843, 11.891], [-6.048, -5.224, 11.899], [-7.554, -2.615, 11.922], [-9.058, -0.0, 11.892], [-1.514, -7.851, 11.908], [-3.018, -5.231, 11.907], [-4.535, -2.618, 11.925], [-6.042, -0.001, 11.92], [1.501, -7.85, 11.893], [0.004, -5.242, 11.905], [-1.506, -2.625, 11.891], [-3.028, -0.006, 11.895], [0.0, 0.001, 11.838], [-4.548, -6.099, 13.406], [-6.05, -3.491, 13.499], [-7.555, -0.862, 13.489], [-9.068, 1.753, 13.411], [-1.512, -6.105, 13.381], [-3.026, -3.48, 13.444], [-4.526, -0.878, 13.49], [-3.026, -8.733, 13.419], [1.524, -6.104, 13.424], [0.012, -3.48, 13.4], [-1.503, -0.875, 13.419], [0.004, -8.74, 13.395], [-7.563, -6.106, 13.413], [-3.023, -6.97, 13.466], [-4.518, -4.375, 13.422], [-6.047, -1.742, 13.417], [-7.561, 0.897, 13.411], [-0.008, -6.988, 13.476], [-1.494, -4.368, 13.455], [-2.997, -1.746, 13.414], [-4.528, 0.894, 13.432], [-7.573, -4.378, 13.415], [-9.086, -1.749, 13.424], [0.006, -1.742, 13.386], [1.51, -9.6, 13.389], [-6.047, -6.976, 13.388], [-8.242, -0.708, 15.738], [-12.446, -1.088, 15.735], [-10.027, -4.364, 15.765], [-7.602, -7.807, 15.342], [-16.497, -1.393, 15.766], [-14.087, -4.784, 15.759], [-14.806, 2.306, 15.743], [-8.057, -3.011, 17.42], [-12.192, -3.412, 17.406], [-9.718, -6.822, 17.244], [-10.462, 0.353, 17.278], [-16.335, -3.824, 17.326], [-16.912, 3.295, 17.417], [-14.584, -0.047, 17.424], [-8.514, 1.709, 19.83], [-12.616, 1.335, 19.83], [-10.241, -2.031, 19.83], [-7.866, -5.396, 19.83], [-16.718, 0.961, 19.83], [-14.343, -2.405, 19.83], [-11.968, -5.77, 19.83], [-8.298, -0.66, 21.341], [-12.4, -1.034, 21.341], [-10.025, -4.399, 21.341], [-7.65, -7.765, 21.341], [-16.502, -1.408, 21.341], [-14.127, -4.773, 21.341], [-14.775, 2.332, 21.341], [-8.082, -3.028, 23.612], [-12.184, -3.402, 23.612], [-9.809, -6.767, 23.612], [-10.457, 0.338, 23.612], [-16.286, -3.776, 23.612], [-16.934, 3.329, 23.612], [-14.559, -0.036, 23.612], [-8.514, 1.709, 25.122], [-12.616, 1.335, 25.122], [-10.241, -2.031, 25.122], [-7.866, -5.396, 25.122], [-16.718, 0.961, 25.122], [-14.343, -2.405, 25.122], [-11.968, -5.77, 25.122]]}, "structure_relaxed_by_DFT": {"cell_angstrom": [[-10.579, 2.618, 0.0], [3.023, -10.47, 0.0], [0.0, 0.0, 30.622]], "elements": ["Ti", "Ti", "Ti", "Ti", "Ti", "Ti", "Ti", "Ti", "Ti", "Ti", "Ti", "Ti", "Ti", "B", "B", "B", "B", "B", "B", "B", "B", "B", "B", "B", "B", "B", "B", "B", "B", "B", "B", "B", "B", "B", "B", "B", "B", "B", "B", "Ti", "Ti", "Ti", "Ti", "Ti", "Ti", "Ti", "Ti", "Ti", "Ti", "Ti", "Ti", "Ti", "B", "B", "B", "B", "B", "B", "B", "B", "B", "B", "B", "B", "B", "B", "B", "B", "B", "B", "B", "B", "B", "B", "B", "B", "B", "B", "Ti", "Ti", "Ti", "Ti", "Ti", "Ti", "Ti", "Ti", "Ti", "Ti", "Ti", "Ti", "Ti", "B", "B", "B", "B", "B", "B", "B", "B", "B", "B", "B", "B", "B", "B", "B", "B", "B", "B", "B", "B", "B", "B", "B", "B", "B", "B", "Sb", "Sb", "Sb", "Sb", "Sb", "Sb", "Sb", "Sb", "Sb", "Sb", "Sb", "Sb", "Sb", "Sb", "Sb", "Sb", "Sb", "Sb", "Sb", "Sb", "Sb", "Sb", "Sb", "Sb", "Sb", "Sb", "Sb", "Sb", "Sb", "Sb", "Sb", "Sb", "Sb", "Sb", "Sb", "Sb", "Sb", "Sb", "Sb", "Sb", "Sb", "Sb"], "positions_angstrom": [[-4.534, -7.853, 5.5], [-6.045, -5.235, 5.5], [-7.556, -2.617, 5.5], [-9.067, 0.0, 5.5], [-1.511, -7.853, 5.5], [-3.022, -5.235, 5.5], [-4.534, -2.617, 5.5], [-6.045, 0.0, 5.5], [1.512, -7.853, 5.5], [0.0, -5.235, 5.5], [-1.511, -2.617, 5.5], [-3.022, 0.0, 5.5], [-7.556, -7.853, 5.5], [-4.534, -6.108, 7.03], [-6.045, -3.49, 7.03], [-7.556, -0.872, 7.03], [-9.068, 1.745, 7.03], [-1.511, -6.108, 7.03], [-3.022, -3.49, 7.03], [-4.534, -0.872, 7.03], [-3.022, -8.725, 7.03], [1.511, -6.108, 7.03], [0.0, -3.49, 7.03], [-1.511, -0.872, 7.03], [0.0, -8.725, 7.03], [-7.556, -6.108, 7.03], [-3.022, -6.98, 7.03], [-4.534, -4.363, 7.03], [-6.045, -1.745, 7.03], [-7.556, 0.873, 7.03], [0.0, -6.98, 7.03], [-1.511, -4.363, 7.03], [-3.022, -1.745, 7.03], [-4.534, 0.873, 7.03], [-7.556, -4.363, 7.03], [-9.068, -1.745, 7.03], [0.0, -1.745, 7.03], [1.511, -9.598, 7.03], [-6.045, -6.98, 7.03], [-4.534, -7.853, 8.648], [-6.045, -5.235, 8.648], [-7.556, -2.618, 8.648], [-9.068, 0.0, 8.648], [-1.511, -7.853, 8.648], [-3.022, -5.235, 8.648], [-4.534, -2.618, 8.648], [-6.045, 0.0, 8.648], [1.511, -7.853, 8.648], [0.0, -5.235, 8.648], [-1.511, -2.618, 8.648], [-3.022, 0.0, 8.648], [0.0, 0.0, 8.648], [-4.535, -6.106, 10.255], [-6.044, -3.488, 10.266], [-7.554, -0.874, 10.263], [-9.066, 1.744, 10.251], [-1.511, -6.108, 10.253], [-3.023, -3.49, 10.26], [-4.536, -0.874, 10.265], [-3.023, -8.726, 10.257], [1.512, -6.108, 10.257], [0.001, -3.49, 10.255], [-1.513, -0.874, 10.252], [-0.001, -8.727, 10.254], [-7.556, -6.106, 10.253], [-3.022, -6.98, 10.263], [-4.534, -4.363, 10.259], [-6.045, -1.745, 10.256], [-7.555, 0.872, 10.254], [-0.001, -6.98, 10.264], [-1.511, -4.364, 10.262], [-3.024, -1.746, 10.254], [-4.534, 0.872, 10.26], [-7.557, -4.361, 10.255], [-9.068, -1.746, 10.259], [0.0, -1.746, 10.25], [1.51, -9.598, 10.251], [-6.044, -6.98, 10.25], [-4.524, -7.846, 11.872], [-6.05, -5.223, 11.874], [-7.556, -2.616, 11.897], [-9.054, -0.005, 11.865], [-1.514, -7.851, 11.877], [-3.021, -5.235, 11.884], [-4.534, -2.623, 11.902], [-6.04, 0.001, 11.897], [1.5, -7.847, 11.876], [0.003, -5.24, 11.884], [-1.512, -2.631, 11.872], [-3.033, -0.009, 11.874], [-0.002, 0.0, 11.834], [-4.55, -6.102, 13.424], [-6.055, -3.478, 13.45], [-7.535, -0.87, 13.434], [-9.067, 1.748, 13.4], [-1.512, -6.107, 13.38], [-3.029, -3.488, 13.444], [-4.536, -0.894, 13.454], [-3.026, -8.73, 13.431], [1.522, -6.104, 13.437], [0.014, -3.48, 13.42], [-1.51, -0.88, 13.396], [0.0, -8.742, 13.409], [-7.562, -6.108, 13.397], [-3.013, -6.967, 13.429], [-4.529, -4.376, 13.439], [-6.045, -1.744, 13.416], [-7.56, 0.891, 13.421], [-0.019, -6.987, 13.445], [-1.494, -4.379, 13.431], [-3.004, -1.752, 13.416], [-4.529, 0.888, 13.444], [-7.573, -4.376, 13.424], [-9.076, -1.744, 13.438], [0.006, -1.747, 13.394], [1.504, -9.603, 13.392], [-6.051, -6.978, 13.396], [-8.382, -0.578, 15.651], [-12.385, -0.976, 15.686], [-10.003, -4.417, 15.722], [-7.62, -7.8, 15.38], [-16.535, -1.491, 15.706], [-14.19, -4.796, 15.685], [-14.707, 2.34, 15.7], [-8.066, -2.913, 17.277], [-12.223, -3.394, 17.223], [-9.627, -6.822, 17.347], [-10.522, 0.504, 17.46], [-16.426, -3.895, 17.411], [-16.884, 3.258, 17.294], [-14.631, -0.078, 17.303], [-8.515, 1.703, 19.776], [-12.617, 1.329, 19.776], [-10.242, -2.037, 19.776], [-7.867, -5.402, 19.776], [-16.719, 0.955, 19.776], [-14.344, -2.41, 19.776], [-11.969, -5.776, 19.776], [-8.299, -0.666, 21.287], [-12.401, -1.039, 21.287], [-10.026, -4.405, 21.287], [-7.651, -7.77, 21.287], [-16.503, -1.413, 21.287], [-14.128, -4.779, 21.287], [-14.776, 2.326, 21.287], [-8.083, -3.034, 23.558], [-12.185, -3.408, 23.558], [-9.81, -6.773, 23.558], [-10.458, 0.332, 23.558], [-16.287, -3.782, 23.558], [-16.935, 3.323, 23.558], [-14.56, -0.042, 23.558], [-8.515, 1.703, 25.068], [-12.617, 1.329, 25.068], [-10.242, -2.037, 25.068], [-7.867, -5.402, 25.068], [-16.719, 0.955, 25.068], [-14.344, -2.41, 25.068], [-11.969, -5.776, 25.068]]}, "work_of_adhesion_is_capped": "The calculated work to part is larger than the metal's own work of cohesion, so the work of adhesion is the latter. The work to part is the interface's, and a margin of under about 0.1 J/m² doesn't settle which would break first.", "notes_on_the_results": {"warnings": ["To fit the cell, the film's area is reduced by over 5%. The metal's surface energy is that strained film's. The comparison with measurements used unstrained ones, so it doesn't test this one.", "The work to part, the contact angle and any cap on the work of adhesion are the strained film's too. A thick film or a drop would shed the strain, and its values would need a less strained cell."]}, "run_times": ["search of a film's placings with PET-MAD (159 atoms): 126 s on 16 vCPUs (AMD EPYC).", "r²SCAN+rVV10 relaxation of a slab, 5 runs (42 to 159 atoms): 48 to 351 s each on 16 vCPUs (AMD EPYC, Intel Xeon).", "r²SCAN+rVV10 relaxation of a metal's crystal and slab, 2 runs (2 to 8 atoms): 28 to 34 s each on 16 vCPUs (AMD EPYC, Intel Xeon)."]}